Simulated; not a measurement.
{"formula": "InAl2P3", "space_group": "Cc", "property": "point defect", "of": {"defect": "C on P's site", "site": ["P", "4a", 0.1067, 0.4179, 0.3672]}, "method": {"name": "HSE06 supercell at one k-point, with the atoms held where r²SCAN left them after a search in PBEsol, and corrected for its size", "program": "VASP 6.6.1, with our DFT code for the band gap and the permittivities, and pydefect 0.10.1 for the correction", "known_error": "Only two deep acceptors' levels were checked, which were 0.06 and 0.13 eV deeper than measured."}, "notes": ["Charges from +1 to −1 were calculated, in a supercell of 48 atoms whose images lie 10.5 Å apart. There, at one mean-value k-point, away from Γ, VASP relaxed twelve defect structures with PBEsol, and then, with r²SCAN, the best at each charge that the defect held. A relaxation stops, often at its first step in the second functional, once it is predicted to gain under 4 meV more in the first or 8 meV in the second, and that gain is counted. One that runs out of steps may have up to 50 meV left. The size correction (after Kumagai and Oba) uses a static permittivity of 10.4 to 10.5 by axis. Of three sites it is on the one that is lowest at a charge of −1, by 0.01 and 0.09 eV in PBEsol. Its other charges were started only there, and on another site its levels may differ.", "Only the nearest neighbours are listed, so longer bonds may be left out.", "A shallow level's depth isn't the hybrid's own, since the model takes its mass and permittivity from the study in r²SCAN.", "The remaining notes are on the crystal's structure and ground state.", "The gap in r²SCAN is typically 20 to 30% too narrow, by our tests."], "caution": "Some of these results are doubtful; see the notes after them.", "values": {"host_band_gap_eV": 2.32, "stable_charges": [0, -1], "transition_levels": [{"charges": "0/-1", "above_valence_band_eV": 0.07, "below_conduction_band_eV": 2.25, "kind": "shallow acceptor"}]}, "structure": {"cell": {"a": 6.87, "b": 11.917, "c": 6.865, "beta": 109.34}, "sites": [["In", "4a", 0, 0.0863, 0], ["Al", "4a", 0.0002, 0.4172, 1], ["Al", "4a", 0.0007, 0.2535, 0.5006], ["P", "4a", 0.1067, 0.4179, 0.3672], ["P", "4a", 0.1331, 0.2609, 0.869], ["P", "4a", 0.137, 0.093, 0.3906]], "relaxed_in": "r²SCAN", "starting_structure": "a calculated one from the Alexandria database"}, "ground_state": {"method": "r²SCAN", "program": "our DFT code", "energy_above_hull_meV_per_atom": 3, "magnetic_order": "none"}, "notes_on_the_results": {"notes": ["VASP then ran HSE06 on three of the defect's structures and on the perfect cell, with the atoms held. Those are the states that were stable in r²SCAN or might become so, and the hybrid hasn't tested any other charge. The valence-band top is the perfect cell's highest level, moved by r²SCAN's step from its k-point to the true top, and the gap of 2.3 eV is HSE06's by our DFT code.", "As the Fermi level rises through the gap, the defect's charge goes from 0 to −1. (0/−1) is shallow: no deeper state of its hole was found, and a hydrogen-like model with a calculated band mass of 0.53 free-electron masses binds it by roughly 0.065 eV. No positive state was found to be stable in the gap (though the crossing (+1/−1) lies only 0.13 eV inside the valence band).", "Counting from the valence-band top, the study from r²SCAN's energies, in the same gap, has (0/−1) shallow, about 0.065 eV from the valence-band top by a hydrogen-like model.", "At a charge of −1, it has 3 Al at 2.01 Å and 1 In at 2.25 Å, where P had 3 Al at 2.38 Å and 1 In at 2.55 Å.", "In HSE06 some of the charge is in a band at a charge of 0, so that state is left out.", "These further numbers aren't settled. A state at a charge of 0 isn't counted, since some of the charge is in a band. If it is counted, then by HSE06's own states, at +1, 0 and −1, (0/−1) lies 0.32 eV above the valence-band top. The energy of so spread a hole depends on the cell. At its one k-point, the perfect crystal's highest filled level lies 0.06 eV below the valence-band top, and the hole gains up to 0.12 eV by exchange with itself."]}, "run_times": {"this_property": ["Our DFT code, r²SCAN single point (12 atoms, 36 k-points): 9 s on 4 vCPUs (Intel Xeon 6975P-C).", "Our DFT code, HSE06 single point (12 atoms, 36 k-points): 42 s on 16 vCPUs (AMD EPYC).", "Our DFT code, r²SCAN single point with band energies (12 atoms, 80 k-points, bands at 4 k-points): 13 s on 4 vCPUs (Intel Xeon Platinum 8375C).", "Our DFT code, r²SCAN DFPT Γ-point phonons, permittivity and Born charges with their ground state (12 atoms, 4×4×4 k-mesh, 6×6×6 k-mesh for the density and further k-points of its own for the field's response): 7 s on one H100 GPU.", "pydefect, finite-size charge corrections, 13 runs: 2 to 3 s each on 4 vCPUs, summing to 31 s.", "Its runs, timed or not, include those on the perfect crystal, and the semilocal search for the defect's structures."]}}